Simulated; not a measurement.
{"material": "amorphous SiO₂/largely crystalline HfO₂ with an oxide layer of 75% Al and 25% Ac", "family": "dipole layers between amorphous silica and largely crystalline hafnia", "design": {"dopant": "Ac", "codopant": "Al", "share": 75}, "added_cations_1e14_per_cm2": {"Ac": 1.81, "Al": 5.44}, "method": "Learned potentials made this structure. NEP89 quenched the two films, and PET-MAD relaxed them, and then, with every mass set to 25 u, melted the middle of the stack at 5000 K, held it at 3200 K for 4.5 ps, cooled it to 1400 K in 9 ps and then to 100 K, and relaxed it. r²SCAN at 500 eV (PAW, Γ point, dipole correction) then relaxed it for up to 12 steps, towards 0.12 eV/Å. Atoms tagged 0 stayed where the potentials put them, and those tagged 2 moved as one body. The undoped stacks' and crystalline oxides' values were calculated beforehand in the DFT code, with the same PAW files. A threshold shift is the vacuum step of a blank, which is the same stack with a layer of HfO₂, less this stack's.", "check_against_measurements": "This method missed its check: for six elements, differences between mean shifts were 0.32 V off, where 0.25 was allowed and predicting no change gives 0.44. That supports a large change's direction, and not its size. The other quantities are unchecked. No measured shift was compared for Ac. Measured with Al alone, in other stacks: +40 mV for each 10¹⁴/cm² (Suarez-Segovia et al., IEEE Electron Device Letters), and +0.12 V for 0.56 nm of its oxide (Zheng et al., IEEE Transactions on Electron Devices, 2022).", "limits": "There is no silicon channel, gate metal or fixed charge, and the layer was put at the interface by hand. The potentials have no explicit long-range electrostatics. PET-MAD's energies favour large dipoles more than r²SCAN's do, so it probably exaggerates differences between layers. The slab's free faces can set its gap. The melt's height is fixed by an assumed volume for each oxide, which the added thickness mostly repeats.", "note": "This is one small glass. Its step scatters from glass to glass by 0.6 to 1.2 V, depending on the layer, so only the mean of many is a prediction. A state's shares are as the DFT code divides it among the atoms, and another division would give other shares.", "zero_of_the_shifts": "The blank only adds HfO₂ to HfO₂, which should shift nothing, yet its vacuum step lies 0.26 ± 0.05 V from that of the stack with no layer, for an unknown cause. So the zero of these shifts is unsure by about that much, and those from the blank were mostly more negative than the measured ones. This layer's mean shift is negative from the blank and positive from the stack with no layer, so the calculation doesn't show which way it moves a threshold.", "threshold_shift_of_all_cells_V": {"mean": -0.082, "standard_error": 0.082, "cells": 128, "mean_from_the_stack_with_no_layer": 0.183}, "r2SCAN": {"vacuum_step_hafnia_less_silica_eV": -1.177, "slab_gap_eV": 4.2, "highest_filled_state_shares": {"O": 0.95, "Si": 0.02, "Hf": 0.01, "Ac": 0.02, "Al": 0.01}, "lowest_empty_state_shares": {"O": 0.49, "Si": 0.0, "Hf": 0.51, "Ac": 0.0, "Al": 0.0}, "threshold_shift_V": -0.6, "largest_force_left_eV_per_angstrom": 0.094, "dopants": {"Ac": {"effective_coordination_number": 5.54, "oxygen_bond_angstrom": 2.584, "share_of_its_oxygens_on_Si": 0.71, "share_of_its_oxygens_on_Hf": 0.36}, "Al": {"effective_coordination_number": 3.96, "oxygen_bond_angstrom": 1.77, "share_of_its_oxygens_on_Si": 0.55, "share_of_its_oxygens_on_Hf": 0.45}}, "Si_O_Si_bridges": 40, "oxygens_on_one_Si": 16, "O_O_bonds": 0}, "structure_from_the_learned_potentials": {"cell_angstrom": [10.5, 10.5, 29.0], "elements": "O O Si O Si Si Si O O O O Si O O O O O O O Si O Si O Si O Si Si O O Si O Si O O O O O Si O O Si O Si Si O O Si O O O O Si Si O O O Si O Si O O O O O O O O Si O Si Si O O O O O Hf O O Hf Hf Hf O O Hf O O O O O Hf O O Hf Hf Hf Hf O O O O O Hf O Hf O O O Hf O O O O O O O Hf Hf Hf Hf Hf O Hf Hf O O O O O O Hf O O Hf O O O Hf O O Hf O O O O Ac Al O O O O O Al O Al O O O Al Al O O Ac Al", "tags": "10101110010010010110101010010010010000111011101000000100111001110110001011212111111121122221121212111121122121122222111111212111111121111221111111111111111111111111", "positions_angstrom": [[3.632, 1.511, 9.943], [4.858, 1.587, 7.496], [4.946, 6.767, 9.365], [4.294, 5.002, 6.575], [0.55, 3.533, 11.487], [3.913, 0.93, 14.108], [0.386, 4.045, 14.358], [9.667, 4.363, 5.979], [8.791, 8.791, 8.122], [2.099, 3.664, 11.22], [9.619, 6.216, 7.642], [8.195, 3.984, 6.6], [4.202, 5.758, 10.365], [8.882, 0.385, 5.028], [7.023, 5.058, 6.244], [8.116, 2.874, 10.756], [2.601, 3.229, 5.763], [6.242, 1.085, 11.652], [0.114, 2.185, 10.675], [2.325, 1.642, 5.864], [1.961, 7.13, 14.932], [7.65, 1.052, 5.874], [2.842, 0.66, 15.309], [9.894, 7.629, 8.379], [6.132, 5.8, 12.084], [5.708, 5.776, 6.832], [1.197, 8.036, 6.103], [0.645, 7.595, 12.397], [0.794, 8.129, 7.7], [0.125, 5.529, 6.549], [5.947, 7.717, 10.302], [8.999, 10.402, 8.128], [2.305, 1.253, 7.467], [6.083, 4.02, 9.969], [0.942, 1.291, 5.121], [7.701, 0.554, 7.426], [5.988, 5.991, 8.419], [3.509, 1.893, 8.374], [8.775, 1.046, 12.336], [8.392, 7.094, 11.86], [5.249, 4.764, 11.167], [0.524, 9.231, 5.25], [6.78, 7.245, 11.737], [7.442, 2.063, 12.032], [10.346, 4.992, 11.266], [8.339, 3.732, 8.197], [1.366, 9.048, 12.334], [3.242, 3.494, 8.383], [4.696, 9.592, 6.94], [5.389, 7.23, 6.17], [7.774, 2.646, 5.821], [4.857, 0.524, 6.238], [4.173, 8.086, 6.847], [8.211, 5.482, 10.014], [3.883, 7.493, 8.341], [3.593, 0.827, 5.255], [7.688, 4.0, 9.684], [2.724, 9.034, 11.501], [9.382, 6.223, 10.864], [1.544, 5.079, 7.209], [6.196, 0.616, 5.34], [0.345, 10.202, 11.718], [3.378, 1.259, 12.627], [10.103, 7.328, 9.932], [0.556, 6.672, 5.482], [9.171, 0.304, 9.688], [4.597, 3.656, 12.083], [10.387, 0.167, 5.608], [2.803, 8.039, 5.987], [2.924, 4.26, 6.978], [9.865, 0.805, 11.077], [10.269, 0.291, 7.218], [5.061, 2.712, 20.649], [8.521, 0.863, 21.174], [6.088, 4.472, 22.148], [8.618, 8.777, 17.004], [1.813, 6.218, 23.125], [5.023, 6.262, 20.706], [4.516, 9.843, 13.944], [1.79, 6.064, 19.213], [6.76, 3.011, 17.796], [3.707, 0.943, 17.206], [8.725, 3.922, 17.719], [8.466, 8.095, 21.121], [9.498, 0.97, 22.903], [5.868, 4.744, 17.862], [4.788, 9.744, 16.523], [6.086, 0.972, 22.156], [8.284, 2.72, 23.25], [3.143, 7.97, 23.087], [6.976, 6.224, 21.53], [7.216, 10.274, 15.117], [4.16, 7.237, 16.126], [1.813, 9.716, 23.129], [4.012, 7.96, 21.223], [6.976, 2.721, 21.531], [2.031, 2.808, 19.198], [8.282, 6.214, 23.246], [7.698, 6.228, 19.595], [8.33, 0.961, 17.32], [0.528, 1.363, 19.16], [10.205, 6.646, 18.937], [9.5, 4.47, 22.89], [1.602, 9.458, 13.935], [5.938, 6.376, 16.657], [3.139, 0.968, 23.076], [0.062, 2.712, 22.187], [6.502, 7.893, 17.911], [6.976, 9.722, 21.534], [8.498, 4.428, 21.172], [2.552, 6.211, 21.276], [8.282, 9.716, 23.256], [0.061, 6.217, 22.19], [0.06, 9.716, 22.198], [6.086, 7.972, 22.157], [0.773, 4.465, 23.963], [4.11, 4.493, 21.259], [4.096, 0.96, 21.26], [6.703, 9.918, 17.208], [9.228, 4.884, 19.33], [3.024, 5.516, 15.646], [7.683, 2.556, 19.578], [9.498, 7.97, 22.899], [8.534, 8.022, 18.963], [3.141, 4.472, 23.075], [2.581, 7.978, 19.45], [3.146, 0.849, 19.244], [2.495, 9.818, 21.224], [4.994, 4.881, 15.17], [3.172, 4.521, 19.47], [2.969, 8.928, 15.493], [5.001, 9.694, 20.693], [0.773, 0.97, 23.972], [9.077, 0.822, 19.176], [8.087, 5.967, 16.17], [4.907, 1.997, 14.76], [0.622, 4.274, 19.542], [1.812, 2.717, 23.123], [0.772, 7.964, 23.97], [10.137, 9.471, 19.177], [1.642, 9.793, 19.234], [1.952, 4.17, 14.678], [2.804, 2.685, 17.392], [2.601, 2.631, 21.23], [2.131, 5.689, 17.354], [4.716, 9.978, 11.051], [8.382, 7.63, 15.65], [5.654, 1.311, 17.728], [9.638, 8.271, 14.661], [0.199, 3.143, 13.026], [7.161, 3.334, 15.811], [7.478, 9.852, 19.345], [6.156, 9.149, 14.249], [6.67, 7.732, 15.152], [3.379, 2.569, 11.455], [6.364, 8.545, 12.6], [7.106, 3.062, 13.242], [9.952, 3.229, 15.421], [0.381, 7.16, 14.05], [8.657, 4.289, 15.986], [2.183, 9.728, 17.257], [10.207, 5.528, 14.324], [9.49, 0.341, 15.007], [5.906, 3.423, 14.509]]}, "structure_after_r2SCAN": {"cell_angstrom": [10.5, 10.5, 29.0], "elements": "O O Si O Si Si Si O O O O Si O O O O O O O Si O Si O Si O Si Si O O Si O Si O O O O O Si O O Si O Si Si O O Si O O O O Si Si O O O Si O Si O O O O O O O O Si O Si Si O O O O O Hf O O Hf Hf Hf O O Hf O O O O O Hf O O Hf Hf Hf Hf O O O O O Hf O Hf O O O Hf O O O O O O O Hf Hf Hf Hf Hf O Hf Hf O O O O O O Hf O O Hf O O O Hf O O Hf O O O O Ac Al O O O O O Al O Al O O O Al Al O O Ac Al", "tags": "10101110010010010110101010010010010000111011101000000100111001110110001011212111111121122221121212111121122121122222111111212111111121111221111111111111111111111111", "positions_angstrom": [[3.622, 1.492, 9.931], [4.858, 1.587, 7.496], [4.938, 6.751, 9.36], [4.294, 5.002, 6.575], [0.543, 3.481, 11.439], [3.91, 0.859, 14.078], [0.401, 3.925, 14.326], [9.667, 4.363, 5.979], [8.791, 8.791, 8.122], [2.088, 3.621, 11.163], [9.619, 6.216, 7.642], [8.195, 3.984, 6.6], [4.187, 5.746, 10.352], [8.882, 0.385, 5.028], [7.023, 5.058, 6.244], [8.123, 2.844, 10.696], [2.601, 3.229, 5.763], [6.2, 1.103, 11.585], [0.122, 2.104, 10.66], [2.325, 1.642, 5.864], [1.953, 7.013, 14.888], [7.65, 1.052, 5.874], [2.862, 0.559, 15.285], [9.894, 7.629, 8.379], [6.102, 5.793, 12.077], [5.708, 5.776, 6.832], [1.197, 8.036, 6.103], [0.604, 7.49, 12.391], [0.794, 8.129, 7.7], [0.125, 5.529, 6.549], [5.943, 7.697, 10.285], [8.999, 10.402, 8.128], [2.305, 1.253, 7.467], [6.068, 4.008, 9.974], [0.942, 1.291, 5.121], [7.701, 0.554, 7.426], [5.988, 5.991, 8.419], [3.509, 1.893, 8.374], [8.725, 1.052, 12.316], [8.388, 7.065, 11.854], [5.221, 4.75, 11.166], [0.524, 9.231, 5.25], [6.776, 7.221, 11.714], [7.404, 2.063, 11.964], [10.318, 4.933, 11.223], [8.339, 3.732, 8.197], [1.3, 8.962, 12.336], [3.242, 3.494, 8.383], [4.696, 9.592, 6.94], [5.389, 7.23, 6.17], [7.774, 2.646, 5.821], [4.857, 0.524, 6.238], [4.173, 8.086, 6.847], [8.188, 5.483, 10.009], [3.883, 7.493, 8.341], [3.593, 0.827, 5.255], [7.673, 4.0, 9.672], [2.614, 8.978, 11.441], [9.382, 6.199, 10.86], [1.544, 5.079, 7.209], [6.196, 0.616, 5.34], [0.22, 10.125, 11.815], [3.329, 1.217, 12.618], [10.096, 7.31, 9.926], [0.556, 6.672, 5.482], [9.153, 0.263, 9.695], [4.547, 3.65, 12.075], [10.387, 0.167, 5.608], [2.803, 8.039, 5.987], [2.924, 4.26, 6.978], [9.829, 0.762, 11.091], [10.269, 0.291, 7.218], [5.012, 2.542, 20.606], [8.461, 0.72, 21.125], [6.034, 4.305, 22.093], [8.598, 8.664, 16.972], [1.759, 6.051, 23.07], [4.968, 6.096, 20.656], [4.507, 9.774, 13.883], [1.727, 5.895, 19.157], [6.8, 2.843, 17.678], [3.698, 0.801, 17.193], [8.743, 3.79, 17.624], [8.415, 7.932, 21.071], [9.444, 0.803, 22.848], [5.886, 4.564, 17.769], [4.782, 9.616, 16.464], [6.032, 0.805, 22.1], [8.23, 2.552, 23.194], [3.088, 7.803, 23.031], [6.922, 6.057, 21.475], [7.208, 10.174, 15.086], [4.15, 7.122, 16.088], [1.759, 9.549, 23.074], [3.949, 7.791, 21.166], [6.922, 2.554, 21.475], [1.973, 2.641, 19.156], [8.228, 6.047, 23.19], [7.648, 6.065, 19.548], [8.293, 0.863, 17.29], [0.492, 1.173, 19.127], [10.152, 6.464, 18.879], [9.446, 4.303, 22.835], [1.568, 9.356, 13.932], [5.937, 6.238, 16.61], [3.084, 0.801, 23.021], [0.007, 2.545, 22.132], [6.493, 7.753, 17.858], [6.922, 9.555, 21.478], [8.441, 4.27, 21.13], [2.498, 6.045, 21.227], [8.228, 9.549, 23.201], [0.006, 6.05, 22.134], [0.006, 9.549, 22.143], [6.032, 7.805, 22.102], [0.719, 4.298, 23.908], [4.056, 4.325, 21.206], [4.049, 0.792, 21.214], [6.7, 9.794, 17.153], [9.168, 4.703, 19.279], [3.018, 5.413, 15.6], [7.68, 2.444, 19.514], [9.444, 7.803, 22.844], [8.506, 7.854, 18.906], [3.086, 4.305, 23.02], [2.527, 7.807, 19.399], [3.114, 0.684, 19.209], [2.443, 9.645, 21.174], [4.991, 4.795, 15.114], [3.111, 4.352, 19.421], [2.967, 8.809, 15.464], [4.951, 9.524, 20.642], [0.719, 0.803, 23.917], [9.037, 0.66, 19.14], [8.076, 5.868, 16.125], [4.935, 1.92, 14.686], [0.562, 4.102, 19.513], [1.758, 2.55, 23.068], [0.718, 7.797, 23.915], [10.102, 9.297, 19.159], [1.602, 9.629, 19.187], [1.967, 4.051, 14.628], [2.736, 2.509, 17.356], [2.552, 2.462, 21.184], [2.098, 5.546, 17.304], [4.663, 9.918, 11.077], [8.358, 7.537, 15.612], [5.637, 1.176, 17.689], [9.632, 8.149, 14.642], [0.196, 3.074, 12.971], [7.189, 3.238, 15.701], [7.45, 9.7, 19.302], [6.138, 9.074, 14.226], [6.646, 7.644, 15.114], [3.368, 2.525, 11.44], [6.368, 8.514, 12.578], [7.064, 3.106, 13.128], [9.969, 3.09, 15.373], [0.361, 7.038, 14.044], [8.679, 4.2, 15.901], [2.174, 9.578, 17.22], [10.204, 5.4, 14.332], [9.513, 0.262, 14.88], [5.903, 3.366, 14.441]]}, "run_times": ["melt and quench of 2 cells with the learned potential PET-MAD, 64 runs (164 atoms): 2,962 to 7,570 s each on 4 vCPUs (AMD EPYC).", "r²SCAN relaxation, 128 runs (164 atoms): 256 to 1,338 s each on 16 vCPUs (AMD EPYC, Intel Xeon).", "HSE06 single point, 4 runs (164 atoms): 573 to 1,251 s each on 16 vCPUs (AMD EPYC, Intel Xeon)."]}